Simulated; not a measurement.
{"formula": "SnNb3S6", "space_group": "P6_322", "property": "Seebeck coefficient against doping and temperature", "of": {"carriers": "electrons"}, "method": {"name": "Boltzmann equation at a constant relaxation time, on r²SCAN's bands with spin–orbit coupling", "program": "The DFT code and BoltzTraP2 26.3.1", "known_error": "In our tests on six undoped semimetals at 300 K, it had the wrong sign in four, and missed the measured coefficients by 9 to 177 μV/K. In later tests with the DFT code on ScAs and WSi₂, whose bands overlap by over 1 eV, it had the right signs, and missed their small coefficients by up to 7 μV/K. Our only test on a doped crystal whose bands overlap by over 0.1 eV in r²SCAN was Cu₃SbSe₄, which is really a semiconductor, and there it missed measured coefficients by up to 340 μV/K. Our checks add no k-points between the lines that a note describes, so a value can occasionally be off by several times what they show, above all where many bands cross near an edge, as in a supercell."}, "notes": ["Each mass is that of one parabolic band with as many electrons and the same conductivity or Seebeck coefficient. Those are of the electrons alone, and count the undoped crystal's own among them. The Seebeck mass is null where no such band was found.", "The values without an axis are for grains of all orientations side by side.", "While one sign of carrier conducts, the coefficient depends on how the relaxation time changes with energy, and not on its length. The second set of values has scattering in proportion to the density of states, which in doped crystals missed measurements by more, nearly always falling short, and sometimes had the wrong sign. Among undoped semimetals it had the measured sign in CoSi, NbP, NbAs, TaAs and ScAs, but on r²SCAN's bands not in Fe₂VAl.", "Doping only moves the Fermi level in the static crystal's bands, which is crude at 10²¹ per cm³. Phonon drag and polarons are left out, and whether the crystal can be so doped or so heated isn't calculated."], "caution": "Some of these results are doubtful; see the notes after them.", "values": {"net_doping_per_cm3": [1e+18, 1e+19, 1e+20, 1e+21], "seebeck_coefficient_microvolt_per_K": {"300 K": [14, 14, 15, 20], "600 K": [28, 28, 29, 36], "900 K": [39, 39, 40, 49]}, "seebeck_coefficient_with_scattering_by_density_of_states_microvolt_per_K": {"300 K": [3, 4, 4, 7], "600 K": [3, 3, 3, 2], "900 K": [-3, -3, -3, -4]}, "seebeck_coefficient_by_axis_microvolt_per_K": {"a": {"300 K": [14, 14, 14, 19], "600 K": [27, 27, 28, 35], "900 K": [38, 38, 39, 47]}, "c": {"300 K": [24, 24, 25, 39], "600 K": [50, 50, 51, 74], "900 K": [76, 77, 78, 99]}}, "conductivity_over_relaxation_time_1e18_per_ohm_m_s": {"300 K": [100, 100, 100, 86], "600 K": [100, 100, 99, 84], "900 K": [97, 96, 95, 81]}, "conductivity_over_relaxation_time_by_axis_1e18_per_ohm_m_s": {"a": {"300 K": [150, 150, 150, 130], "600 K": [150, 150, 140, 120], "900 K": [140, 140, 140, 120]}, "c": {"300 K": [9.0, 9.0, 8.8, 6.6], "600 K": [8.7, 8.6, 8.5, 6.2], "900 K": [8.3, 8.3, 8.1, 6.0]}}, "undoped_seebeck_coefficient_microvolt_per_K": {"300 K": 14, "600 K": 28, "900 K": 39}, "undoped_seebeck_coefficient_with_scattering_by_density_of_states_microvolt_per_K": {"300 K": 3, "600 K": 3, "900 K": -3}, "undoped_seebeck_coefficient_by_axis_microvolt_per_K": {"a": {"300 K": 14, "600 K": 27, "900 K": 38}, "c": {"300 K": 24, "600 K": 50, "900 K": 76}}, "undoped_conductivity_over_relaxation_time_1e18_per_ohm_m_s": {"300 K": 100, "600 K": 100, "900 K": 97}, "undoped_conductivity_over_relaxation_time_by_axis_1e18_per_ohm_m_s": {"a": {"300 K": 150, "600 K": 150, "900 K": 140}, "c": {"300 K": 9.0, "600 K": 8.7, "900 K": 8.3}}, "undoped_carriers_of_each_sign_per_cm3": {"300 K": 3e+21, "600 K": 3e+21, "900 K": 3e+21}, "fermi_level_above_the_conduction_band_bottom_eV": {"300 K": [0.64, 0.64, 0.65, 0.72], "600 K": [0.64, 0.65, 0.65, 0.72], "900 K": [0.66, 0.66, 0.66, 0.74]}, "conductivity_mass_in_electron_masses": {"300 K": [2.8, 2.8, 2.8, 3.3], "600 K": [2.8, 2.8, 2.9, 3.3], "900 K": [2.9, 2.9, 3.0, 3.4]}, "seebeck_mass_in_electron_masses": {"300 K": [null, null, null, null], "600 K": [null, null, null, null], "900 K": [null, null, null, null]}, "overlap_of_these_bands_eV": 1.48}, "structure": {"cell": {"a": 5.827, "c": 14.481}, "sites": [["Sn", "2c", "1/3", "2/3", 0.25], ["Nb", "2a", 0, 0, 0], ["Nb", "4f", "1/3", "2/3", 0.5012], ["S", "12i", -0.0003, 0.3325, 0.6072]], "relaxed_in": "r²SCAN", "starting_structure": "a calculated one from the Materials Project"}, "ground_state": {"method": "r²SCAN", "program": "dft", "energy_above_hull_meV_per_atom": 0, "magnetic_order": "none"}, "notes_on_the_results": {"notes": ["The undoped crystal's own electrons and holes change the coefficient by 10 μV/K or more up to 10²¹ per cm³ at 300 K, up to 10²¹ at 600 K and up to 10²¹ at 900 K, and the second set's often at heavier doping and lower temperature too. Those values, of which some even have their sign reversed, hang on the overlap, and on giving electrons and holes the same relaxation time. r²SCAN can close a real gap. HSE06 gives these bands no gap.", "The bands have an overlap of 1.48 eV, against an overlap of 1.47 eV without spin–orbit coupling. A narrow gap or an overlap can change much with the method, and these results with it.", "The sums count the calculated bands' states within 1.2 eV of the band edges, with BoltzTraP2's limit on the Fermi function's argument (fd._FD_XMAX) set to 60. For the second set, our script finds the mean squared velocity at each energy in bins of 0.005 meV, on up to eight randomly shifted k-meshes.", "BoltzTraP2 interpolated the bands from 589 k-points that symmetry leaves distinct, and misses further points in and around the overlap by about 1 meV. The crystal's lattice planes lie up to 14.5 Å apart, so each k-point near a band edge was put on a line of 12 across the zone, at right angles to those planes. As a check, the sums were repeated with lines of half as many, and with a Fourier series that is smoother from one line to the next, and on a coarser mesh of the interpolated bands, each time with other random shifts. That changes the given tables of Seebeck coefficients and conductivities by 1% or less, with a coefficient's size taken as at least 86 μV/K and at most 500.", "If the real crystal has a gap, even HSE06 may leave it too narrow or closed, since the structure was relaxed without one, which can move the bonds that set it.", "The undoped values hang on the overlap, and the coefficient above all on the assumption that electrons and holes have the same relaxation time. At 900 K the two sets disagree even in its sign, so the bands alone don't settle it.", "No doping that was calculated gives the coefficient the carriers' own sign, so they have no power factor."]}, "run_times": {"this_property": ["r²SCAN+SOC single point with band energies, 5 runs (20 atoms, 147 k-points): from 34 s (bands at 10 k-points) to 2.0 min (bands at 108 k-points) on 16 vCPUs (AMD EPYC), summing to 6.9 min.", "r²SCAN+SOC single point with band energies, 2 runs (20 atoms, 147 k-points, bands at 137 k-points): 3.9 to 7.5 min each on 16 vCPUs (Intel Xeon).", "BoltzTraP2, band interpolation and Boltzmann transport, 4 runs (20 atoms, 34 bands): from 33 s to 2.1 min (both of those: 589 irreducible k-points) on 4 vCPUs, summing to 5.3 min.", "Together these used 5.2 vCPU-hours."]}}